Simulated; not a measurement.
{"material": "amorphous SiO₂/largely crystalline HfO₂ with an oxide layer of 50% Eu and 50% Zr", "family": "dipole layers between amorphous silica and largely crystalline hafnia", "design": {"dopant": "Zr", "codopant": "Eu", "share": 50}, "added_cations_1e14_per_cm2": {"Eu": 3.63, "Zr": 3.63}, "method": "Learned potentials made this structure. NEP89 quenched the two films, and PET-MAD relaxed them, and then, with every mass set to 25 u, melted the middle of the stack at 5000 K, held it at 3200 K for 4.5 ps, cooled it to 1400 K in 9 ps and then to 100 K, and relaxed it. r²SCAN in VASP at 420 eV (PAW, Γ point, dipole correction) then relaxed it for up to 12 steps, towards 0.12 eV/Å. Atoms tagged 0 stayed where the potentials put them, and those tagged 2 moved as one body. A threshold shift is the vacuum step of a blank, which is the same stack with a layer of HfO₂, less this stack's. The learned potential is poor for open 4f shells, so it melted Y in place of Eu, and only the DFT relaxation tells the two apart. There Eu is trivalent, with its 4f electrons held in the core, so their levels are left out of the gap. Our DFT code has no PAW file of Eu, Gd or Yb with 4f in the core, so VASP calculated these cells. The undoped ones are our DFT code's.", "check_against_measurements": "This method missed its check: for six elements, differences between mean shifts were 0.32 V off, where 0.25 was allowed and predicting no change gives 0.44. That supports a large change's direction, and not its size. The other quantities are unchecked. No measured shift was compared for Eu. No measured shift was compared for Zr.", "limits": "There is no silicon channel, gate metal or fixed charge, and the layer was put at the interface by hand. The potentials have no explicit long-range electrostatics. PET-MAD's energies favour large dipoles more than r²SCAN's do, so it probably exaggerates differences between layers. The slab's free faces can set its gap. The melt's height is fixed by an assumed volume for each oxide, which the added thickness mostly repeats.", "note": "This is one small glass. Its step scatters from glass to glass by 0.6 to 1.2 V, depending on the layer, so only the mean of many is a prediction. A state's shares are of its weight inside VASP's PAW spheres, and another division would give other shares.", "zero_of_the_shifts": "The blank only adds HfO₂ to HfO₂, which should shift nothing, yet its vacuum step lies 0.26 ± 0.05 V from that of the stack with no layer, for an unknown cause. So the zero of these shifts is unsure by about that much, and those from the blank were mostly more negative than the measured ones.", "threshold_shift_of_all_cells_V": {"mean": -0.274, "standard_error": 0.07, "cells": 127, "mean_from_the_stack_with_no_layer": -0.013}, "r2SCAN": {"vacuum_step_hafnia_less_silica_eV": -1.044, "slab_gap_eV": 4.509, "highest_filled_state_shares": {"O": 0.95, "Si": 0.0, "Hf": 0.05, "Eu": 0.0, "Zr": 0.0}, "lowest_empty_state_shares": {"O": 0.14, "Si": 0.0, "Hf": 0.32, "Eu": 0.04, "Zr": 0.49}, "threshold_shift_V": 0.128, "largest_force_left_eV_per_angstrom": 0.155, "dopants": {"Eu": {"effective_coordination_number": 5.17, "oxygen_bond_angstrom": 2.324, "share_of_its_oxygens_on_Si": 0.38, "share_of_its_oxygens_on_Hf": 0.71}, "Zr": {"effective_coordination_number": 5.7, "oxygen_bond_angstrom": 2.093, "share_of_its_oxygens_on_Si": 0.15, "share_of_its_oxygens_on_Hf": 0.75}}, "Si_O_Si_bridges": 42, "oxygens_on_one_Si": 12, "O_O_bonds": 0}, "structure_from_the_learned_potentials": {"cell_angstrom": [10.5, 10.5, 30.0], "elements": "O O O O O O O O O O Si O O Si O Si O Si Si Si O O Si O Si Si O O O O O O O O O Si Si Si Si O O O O Si Si Si Si O O O O O O Si O Si Si Si O Si Si O O O Si O O O O O O O O O Hf O O Hf O O O O Hf Hf O Hf Hf O O O O O O O Hf Hf Hf O O O Hf O O O O Hf O O O O O Hf Hf O O O O Hf O O O Hf Hf O O Hf Hf O O O Hf O Hf O O Hf Hf O Hf O Hf O O O O O O O O Eu O O Zr O Eu Zr Zr O O O Zr O Eu O Eu O", "tags": "1111110101100110011011001100011111101000000011001010110101000101010000002122121222221111211211111221122111122212122222112121221122222111112122111111111111111111111111", "positions_angstrom": [[1.715, 4.67, 12.095], [3.03, 6.522, 13.38], [9.793, 10.038, 11.24], [1.459, 0.45, 10.118], [9.805, 4.895, 11.342], [7.714, 5.77, 15.206], [4.453, 9.65, 7.066], [7.762, 8.824, 12.447], [8.537, 1.467, 6.617], [8.361, 7.064, 10.718], [3.12, 5.52, 12.161], [7.376, 3.233, 5.304], [0.946, 4.693, 7.306], [3.927, 2.728, 12.565], [5.612, 0.175, 10.926], [6.876, 3.673, 9.228], [5.668, 2.308, 6.829], [6.183, 0.783, 12.334], [1.694, 2.004, 10.518], [7.638, 4.477, 6.345], [7.508, 4.634, 10.326], [6.974, 2.111, 9.669], [7.037, 1.801, 6.09], [3.736, 7.984, 9.125], [2.436, 2.348, 15.323], [10.49, 10.298, 9.815], [4.227, 7.091, 6.718], [0.634, 2.072, 6.898], [2.06, 8.692, 7.199], [9.104, 0.11, 13.893], [4.206, 4.33, 12.612], [3.772, 6.033, 10.749], [6.754, 3.715, 17.427], [0.508, 2.45, 11.523], [5.352, 7.18, 15.287], [10.15, 5.696, 7.33], [6.834, 7.092, 15.815], [1.544, 3.213, 7.635], [5.978, 0.838, 9.476], [6.539, 0.26, 5.712], [0.088, 8.867, 9.032], [5.784, 6.479, 8.695], [7.687, 3.846, 7.843], [4.573, 2.698, 7.955], [7.165, 7.449, 11.77], [4.784, 7.027, 9.914], [0.469, 8.68, 7.45], [9.09, 5.178, 6.205], [5.788, 7.771, 10.94], [5.279, 3.87, 8.87], [6.035, 0.063, 13.77], [10.352, 9.984, 6.674], [3.127, 2.222, 11.264], [8.671, 10.187, 12.381], [9.738, 0.863, 8.804], [0.26, 3.916, 12.196], [5.798, 6.813, 7.088], [8.843, 5.606, 10.276], [4.536, 1.378, 8.911], [9.944, 0.983, 7.204], [3.575, 8.362, 7.536], [2.748, 7.929, 20.45], [6.461, 5.6, 6.258], [2.097, 3.936, 15.605], [6.073, 9.755, 6.929], [5.513, 2.286, 12.514], [9.519, 5.755, 8.823], [6.605, 8.215, 6.777], [3.15, 3.108, 7.294], [6.627, 10.364, 8.345], [1.504, 2.949, 9.223], [10.481, 7.232, 6.933], [4.685, 1.333, 22.878], [4.916, 2.444, 18.706], [1.183, 8.055, 24.268], [1.18, 9.308, 22.685], [7.533, 2.287, 14.92], [6.432, 5.47, 23.168], [6.878, 6.199, 12.724], [1.185, 6.583, 22.88], [6.431, 4.095, 24.638], [8.179, 9.31, 22.685], [9.932, 5.472, 23.168], [4.684, 2.803, 24.27], [2.994, 5.19, 21.0], [9.947, 1.344, 19.38], [0.983, 4.514, 17.266], [2.931, 2.694, 20.504], [8.182, 6.586, 22.878], [6.472, 5.157, 21.007], [2.879, 10.395, 20.955], [1.186, 4.057, 22.688], [8.286, 7.743, 19.013], [4.731, 7.652, 18.955], [1.252, 3.856, 20.613], [1.11, 9.183, 20.466], [4.573, 9.067, 20.52], [2.934, 1.655, 24.695], [2.932, 4.096, 24.646], [9.127, 0.462, 16.382], [8.166, 3.756, 20.613], [9.928, 1.657, 24.695], [2.934, 6.907, 24.696], [6.429, 7.958, 20.796], [1.08, 1.508, 15.268], [4.713, 3.743, 20.53], [1.189, 5.353, 19.222], [6.432, 9.347, 24.643], [8.183, 1.338, 22.869], [4.683, 6.585, 22.876], [4.779, 10.392, 19.071], [9.93, 0.22, 23.169], [6.487, 1.132, 19.257], [6.431, 6.904, 24.695], [9.932, 6.906, 24.694], [4.688, 9.31, 22.683], [4.68, 4.058, 22.687], [2.932, 0.221, 23.168], [9.924, 0.026, 21.003], [8.372, 10.325, 18.974], [1.182, 1.333, 22.885], [8.19, 9.066, 20.635], [4.684, 8.054, 24.268], [0.523, 8.1, 18.718], [2.933, 9.348, 24.637], [8.182, 2.804, 24.264], [7.347, 0.12, 15.336], [6.406, 2.609, 20.763], [8.182, 4.062, 22.682], [6.437, 1.654, 24.692], [8.182, 8.055, 24.269], [9.931, 4.098, 24.639], [6.435, 0.218, 23.167], [8.232, 2.352, 19.076], [8.267, 5.157, 19.118], [9.921, 6.53, 19.492], [9.675, 2.031, 14.982], [0.951, 2.875, 18.621], [1.182, 2.806, 24.272], [6.54, 10.472, 20.969], [2.933, 5.468, 23.172], [9.927, 9.348, 24.64], [9.929, 5.181, 21.068], [9.94, 7.945, 20.993], [4.755, 5.131, 19.071], [5.16, 4.06, 15.158], [10.015, 3.523, 13.582], [6.344, 0.801, 16.951], [3.23, 2.182, 13.905], [9.383, 9.04, 17.434], [10.027, 5.944, 17.348], [7.665, 8.549, 15.87], [8.268, 4.82, 16.966], [9.794, 3.505, 16.423], [6.736, 4.308, 13.659], [6.421, 6.508, 19.356], [3.13, 6.366, 19.156], [1.008, 0.11, 18.894], [2.59, 5.92, 17.208], [10.039, 2.685, 20.856], [5.455, 2.607, 16.57], [6.865, 6.49, 17.337], [3.724, 5.787, 15.265], [3.407, 1.886, 16.562], [2.987, 1.21, 18.877], [7.75, 0.974, 11.979]]}, "structure_after_r2SCAN": {"cell_angstrom": [10.5, 10.5, 30.0], "elements": "O O O O O O O O O O Si O O Si O Si O Si Si Si O O Si O Si Si O O O O O O O O O Si Si Si Si O O O O Si Si Si Si O O O O O O Si O Si Si Si O Si Si O O O Si O O O O O O O O O Hf O O Hf O O O O Hf Hf O Hf Hf O O O O O O O Hf Hf Hf O O O Hf O O O O Hf O O O O O Hf Hf O O O O Hf O O O Hf Hf O O Hf Hf O O O Hf O Hf O O Hf Hf O Hf O Hf O O O O O O O O Eu O O Zr O Eu Zr Zr O O O Zr O Eu O Eu O", "tags": "1111110101100110011011001100011111101000000011001010110101000101010000002122121222221111211211111221122111122212122222112121221122222111112122111111111111111111111111", "positions_angstrom": [[1.657, 4.896, 12.068], [3.161, 6.7, 13.306], [9.876, 10.027, 11.226], [1.488, 0.502, 10.148], [9.714, 4.96, 11.378], [8.218, 5.99, 15.106], [4.453, 9.65, 7.066], [7.793, 8.927, 12.398], [8.537, 1.467, 6.617], [8.334, 7.146, 10.628], [3.121, 5.63, 12.139], [7.376, 3.233, 5.304], [0.946, 4.693, 7.306], [4.091, 2.82, 12.494], [5.711, 0.22, 10.968], [6.876, 3.673, 9.228], [5.668, 2.308, 6.829], [6.336, 0.921, 12.319], [1.75, 2.058, 10.544], [7.638, 4.477, 6.345], [7.489, 4.663, 10.317], [6.983, 2.113, 9.645], [7.037, 1.801, 6.09], [3.736, 7.984, 9.125], [2.848, 2.423, 15.271], [10.537, 10.315, 9.801], [4.227, 7.091, 6.718], [0.634, 2.072, 6.898], [2.06, 8.692, 7.199], [9.296, 0.148, 13.838], [4.126, 4.422, 12.665], [3.791, 6.026, 10.703], [7.309, 3.891, 17.257], [0.601, 2.566, 11.576], [5.814, 7.392, 15.221], [10.15, 5.696, 7.33], [7.302, 7.269, 15.726], [1.544, 3.213, 7.635], [5.978, 0.838, 9.476], [6.539, 0.26, 5.712], [0.088, 8.867, 9.032], [5.784, 6.479, 8.695], [7.687, 3.846, 7.843], [4.573, 2.698, 7.955], [7.188, 7.549, 11.734], [4.795, 7.041, 9.91], [0.469, 8.68, 7.45], [9.09, 5.178, 6.205], [5.779, 7.812, 10.939], [5.279, 3.87, 8.87], [6.274, 0.286, 13.81], [10.352, 9.984, 6.674], [3.205, 2.325, 11.229], [8.772, 10.25, 12.356], [9.738, 0.863, 8.804], [0.28, 4.045, 12.185], [5.798, 6.813, 7.088], [8.804, 5.666, 10.253], [4.536, 1.378, 8.911], [9.944, 0.983, 7.204], [3.575, 8.362, 7.536], [3.309, 8.118, 20.394], [6.461, 5.6, 6.258], [2.529, 4.02, 15.507], [6.073, 9.755, 6.929], [5.687, 2.445, 12.356], [9.519, 5.755, 8.823], [6.605, 8.215, 6.777], [3.15, 3.108, 7.294], [6.627, 10.364, 8.345], [1.504, 2.949, 9.223], [10.481, 7.232, 6.933], [5.245, 1.512, 22.764], [5.473, 2.652, 18.595], [1.743, 8.234, 24.153], [1.74, 9.488, 22.57], [7.884, 2.334, 14.937], [6.992, 5.649, 23.053], [6.991, 6.295, 12.7], [1.745, 6.762, 22.765], [6.991, 4.274, 24.523], [8.739, 9.49, 22.57], [10.493, 5.651, 23.053], [5.245, 2.982, 24.155], [3.528, 5.386, 20.896], [10.474, 1.519, 19.305], [1.507, 4.686, 17.18], [3.48, 2.905, 20.388], [8.742, 6.765, 22.763], [7.029, 5.354, 20.908], [3.408, 10.575, 20.854], [1.746, 4.236, 22.573], [8.865, 7.927, 18.92], [5.256, 7.853, 18.874], [1.794, 4.023, 20.516], [1.666, 9.353, 20.38], [5.112, 9.244, 20.434], [3.495, 1.834, 24.581], [3.492, 4.275, 24.531], [9.528, 0.628, 16.299], [8.703, 3.94, 20.513], [10.488, 1.836, 24.58], [3.495, 7.086, 24.581], [6.979, 8.172, 20.686], [1.44, 1.642, 15.251], [5.255, 3.938, 20.416], [1.716, 5.496, 19.124], [6.992, 9.526, 24.528], [8.743, 1.517, 22.754], [5.243, 6.764, 22.762], [5.344, 10.577, 19.025], [10.49, 0.4, 23.054], [7.02, 1.327, 19.155], [6.992, 7.083, 24.58], [10.493, 7.085, 24.579], [5.249, 9.489, 22.568], [5.24, 4.237, 22.572], [3.492, 0.4, 23.053], [10.478, 0.214, 20.918], [8.939, 10.512, 18.884], [1.742, 1.512, 22.77], [8.734, 9.268, 20.53], [5.244, 8.234, 24.153], [1.206, 8.184, 18.668], [3.493, 9.527, 24.522], [8.743, 2.984, 24.149], [7.69, 0.204, 15.285], [6.944, 2.822, 20.652], [8.743, 4.242, 22.567], [6.997, 1.833, 24.578], [8.742, 8.234, 24.154], [10.491, 4.277, 24.524], [6.995, 0.397, 23.052], [8.768, 2.538, 18.994], [8.816, 5.342, 19.022], [10.483, 6.708, 19.416], [10.028, 2.148, 15.071], [1.478, 3.032, 18.516], [1.743, 2.985, 24.157], [7.133, 10.685, 20.877], [3.494, 5.647, 23.058], [10.488, 9.527, 24.525], [10.479, 5.371, 20.97], [10.493, 8.142, 20.879], [5.288, 5.343, 18.989], [5.712, 4.154, 14.965], [9.992, 3.674, 13.566], [6.826, 0.926, 16.948], [3.542, 2.137, 13.834], [10.009, 9.188, 17.329], [10.584, 6.148, 17.246], [8.142, 8.707, 15.811], [8.79, 5.073, 16.897], [10.26, 3.68, 16.367], [7.448, 4.353, 13.54], [6.944, 6.712, 19.27], [3.638, 6.568, 19.058], [1.467, 0.234, 18.776], [3.13, 6.004, 17.1], [10.582, 2.881, 20.753], [6.014, 2.761, 16.419], [7.357, 6.676, 17.254], [4.22, 5.892, 15.047], [3.907, 2.012, 16.448], [3.515, 1.387, 18.733], [7.907, 1.078, 11.94]]}, "run_times": ["melt and quench of 2 cells with the learned potential PET-MAD, 64 runs (166 atoms): 3,130 to 5,239 s each on 4 vCPUs (AMD EPYC, Intel Xeon).", "r²SCAN relaxation in VASP, 128 runs (166 atoms): 823 to 12,157 s each on 16 vCPUs (AMD EPYC, Intel Xeon).", "HSE06 single point in VASP, 4 runs (166 atoms): 1,653 to 2,322 s each on 16 vCPUs (AMD EPYC, Intel Xeon)."]}